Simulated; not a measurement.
{"formula": "Sc3RuIr2", "space_group": "P-3m1", "property": "relaxed structure and formation energy", "method": {"name": "r²SCAN", "program": "our DFT code", "known_error": "On alloys and other crystals with few anions or none in our tests, it missed measured formation enthalpies by 0.05 eV per atom and volumes by 1.5% on average. Its competing phases and elements may have used any of our builds. Put on one zero, their energies agreed within 0.13 meV per atom in nine of ten, but about one magnetic run in fifty ended in another state."}, "notes": ["A learned potential took the relaxation's first steps, and DFT finished it. No distortion of lower symmetry was looked for, except any that an order of spins or orbitals brings, so the crystal may be unstable against one.", "The values with spin–orbit coupling rest on a further run, with no atom moved. All the others leave it out. In our tests on six compounds, our DFT code and VASP differed by 0.01 eV per atom on average in the coupling's effect on the formation energy.", "The hull is built from a list of measured and predicted phases of these elements, in the same method. Most of those were relaxed by a learned potential and then loosely by DFT, which in a few left the potential's cell as it was.", "In our tests the cohesive energies of 22 transition metals missed by 0.4 eV per atom on average, and a compound carries its elements' errors in proportion.", "The states at the Fermi level are averaged over about 0.1 eV.", "A label such as Sc1 counts that element's sites, in the structure's order.", "The formation energy is relative to hcp Sc (ferromagnetic in r²SCAN, unlike the real metal; the moments lower that metal by about 40 meV per Sc atom), hcp Ru and fcc Ir.", "Our list of phases has no other structure of this formula, so none was compared."], "values": {"formation_energy_eV_per_atom": -0.985, "energy_above_hull_meV_per_atom": 0, "cohesive_energy_eV_per_atom": 6.42, "band_gap_eV": 0.0, "states_at_fermi_level_per_eV_per_atom": 0.39, "unenhanced_sommerfeld_coefficient_mJ_per_K2_per_mol_of_atoms": 0.93, "density_g_per_cm3": 10.45, "volume_Å3_per_atom": 16.42, "magnetic_order": "none", "formation_energy_with_spin_orbit_eV_per_atom": -0.972, "band_gap_with_spin_orbit_eV": 0.0, "states_at_fermi_level_with_spin_orbit_per_eV_per_atom": 0.39, "dimensions_of_bonding": 3, "is_polar": false, "nearest_neighbours_Å": {"Sc–Ir": 2.75, "Sc–Ru": 2.75}, "neighbours": {"Sc1": "5 Ir (1 at 2.75, 3 at 2.78 and 1 at 2.79 Å), 3 Ru at 2.76 Å and 6 Sc (3 at 3.19 and 3 at 3.20 Å)", "Sc2": "4 Ir (3 at 2.77 and 1 at 2.78 Å), 4 Ru at 2.78 Å and 6 Sc (3 at 3.19 and 3 at 3.20 Å)", "Sc3": "1 Ru at 2.75 Å, 7 Ir (3 at 2.77, 3 at 2.78 and 1 at 2.79 Å) and 6 Sc (3 at 3.20 and 3 at 3.22 Å)", "Ru": "8 Sc (1 at 2.75, 3 at 2.76 and 4 at 2.78 Å) and 6 Ir (3 at 3.20 and 3 at 3.21 Å)", "Ir1": "8 Sc (2 at 2.75 and 6 at 2.77 Å) and 6 Ru at 3.21 Å", "Ir2": "8 Sc (6 at 2.78 and 2 at 2.79 Å) and 6 Ir at 3.20 Å", "Ir3": "8 Sc (3 at 2.77, 4 at 2.78 and 1 at 2.79 Å), 3 Ru at 3.20 Å and 3 Ir at 3.20 Å"}, "lowest_mixture_of_other_formulas": [{"formula": "Sc4RuIr3", "space_group": "I4/mmm", "share_of_atoms": 0.667, "formation_energy_eV_per_atom": -1.023, "structure_is_from": "Alexandria"}, {"formula": "Sc2RuIr", "space_group": "Fm-3m", "share_of_atoms": 0.333, "formation_energy_eV_per_atom": -0.895, "structure_is_from": "the Materials Project"}], "energy_above_that_mixture_meV_per_atom": -4}, "structure": {"cell": {"a": 4.53, "c": 11.09}, "sites": [["Sc", "2c", 0, 0, 0.2482], ["Sc", "2d", "1/3", "2/3", 0.0829], ["Sc", "2d", "1/3", "2/3", 0.5848], ["Ru", "2d", "1/3", "2/3", 0.8325], ["Ir", "1a", 0, 0, 0], ["Ir", "1b", 0, 0, 0.5], ["Ir", "2d", "1/3", "2/3", 0.3336]], "relaxed_in": "r²SCAN", "before_relaxation": {"source": "a calculated one from the Alexandria database", "space_group": "P-3m1", "cell": {"a": 4.55, "c": 11.147}, "sites": [["Sc", "2c", 0, 0, 0.2481], ["Sc", "2d", "1/3", "2/3", 0.0829], ["Sc", "2d", "1/3", "2/3", 0.5849], ["Ru", "2d", "1/3", "2/3", 0.8326], ["Ir", "1a", 0, 0, 0], ["Ir", "1b", 0, 0, 0.5], ["Ir", "2d", "1/3", "2/3", 0.3336]]}}, "notes_on_the_results": {"notes": ["The relaxed crystal is itself among the listed phases, one from Alexandria.", "No lower state came from starting with parallel spins."]}, "run_times": {"relaxation_and_ground_state": ["The learned potential PET-MAD, first guess at the structure, which DFT may not use (12 atoms): 12 s on 4 vCPUs (AMD EPYC).", "Our DFT code, r²SCAN single point, 5 runs (12 atoms): from 8 s (243 k-points, light settings) to 23 s (243 k-points, spin-polarised, light settings) on 4 vCPUs (AMD EPYC), summing to 84 s.", "Our DFT code, r²SCAN relaxation (12 atoms, 243 k-points, 5 steps): 10 s on 16 vCPUs (AMD EPYC).", "Our DFT code, r²SCAN single point with band energies (12 atoms, 243 k-points, bands at 139 k-points): 11 s on 16 vCPUs (AMD EPYC).", "Our DFT code, r²SCAN single point with density of states (12 atoms, 144 k-points, 1,152-point k-mesh for the density of states): 9 s on 16 vCPUs (AMD EPYC).", "Our DFT code, r²SCAN+SOC single point with density of states (12 atoms, 144 k-points, 1,152-point k-mesh for the density of states): 29 s on 16 vCPUs (AMD EPYC).", "Together these used 22 vCPU-minutes."]}}